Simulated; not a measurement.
{"fragment": "NH2", "formula": "H2N", "covered_by": "I*, 7 in the cell, or 6.3 a nm²", "face": "Mo(321)", "about": "Part of a network of reactions for the thermal atomic layer deposition of Mo on itself. The slab was cut from the crystal at rev-vdW-DF2's lattice (a = 3.149 Å), and is 8.2 Å thick, with its lowest 45% of atoms held. It has narrow (110) terraces, between close-packed steps. In rev-vdW-DF2's tests of this slab with Cl, CO and an adatom, a finer k-mesh than the energies' moved an energy of adsorption by up to 0.02 eV (0.9%), a wider cell (where the site was the same) by 0.010 eV (0.5%), and more held layers by 0.007 eV (0.4%), where the percentages are of those energies' mean size.", "method": "Plane-wave PAW DFT in our DFT code. rev-vdW-DF2 made the structures and vibrations, from starts that learned potentials proposed, and r²SCAN+rVV10, optB88-vdW and RPBE are single points on those structures. optB88-vdW is close kin to rev-vdW-DF2, so their agreement shows little. RPBE has no dispersion, so it binds large fragments too weakly, to the slab and to each other. A star marks what is adsorbed. Energies are electronic, with no zero-point energy unless they say so. PET-MAD ran with D3 dispersion. The slab is Mo66, with its lowest 30 atoms held, in a cell of 1.11 nm² by 25 Å, with a dipole correction. Its k-mesh is 2×2 shifted for structures and 3×3 for energies, which are extrapolated from a Gaussian smearing of 0.2 eV. Each energy had a search for lower electronic states. rev-vdW-DF2's also tested for a magnet, and the other methods have spin only where it found one. In a bond or a structure the slab's atoms are marked (s) and the layer's (l), and z is from the slab's highest atom under the layer alone. Atoms count as bonded within 1.22 times the sum of their covalent radii plus 0.1 Å, and hollows of different stacking aren't told apart. Wavenumbers are with the slab held still, so by the reduced mass the stretch of a bond to one of its atoms is too low, by up to about half where that atom is much the lighter. The layer is held still too, so the stretch of a heavy atom's bond to one of its light atoms can be several times too low. The layer's copies are spectators, and whatever the equation names is added to them. Every structure has that same count, which stay whole on the slab but are arranged anew, and its energy is taken against the layer alone, as its own search arranged it, which needn't be the lowest way. What is added can squeeze the spectators into the rest of a small cell, which can cost more than on a wide face at this coverage. Only a metal atom that is added, bare or in a complex, may bond to spectators, and not if one of its ligands is their like. Any other bond to one counts as another species, and so as another step. Whether such a layer would form, or last at a process's temperature, isn't tested here.", "the_layer_alone_in_rev-vdW-DF2": {"copies_by_their_bonds": {"I to 3 Mo": 3, "I to 2 Mo": 3, "I to 5 Mo": 1}}, "known_errors": ["Against 9 binding energies of H, O and small molecules on Ru, Rh and Ir, derived from measurements, the mean absolute error was 0.33 eV (29% of the mean size) in rev-vdW-DF2, 0.49 (43%) in r²SCAN+rVV10, 0.33 (29%) in optB88-vdW and 0.29 (25%) in RPBE. In rev-vdW-DF2, all of them were too strong. RPBE's error is mostly that of NH₃ and two alkanes, which it binds too weakly or not at all. In rev-vdW-DF2, 7 differences between them of over 0.2 eV (0.61 on average) were 25% off, and 100% had the right sign. So rev-vdW-DF2 missed our pass mark (0.2 eV and 25%, with differences under 50% off and 85% right in sign). Trends between faces are barely tested. No measured case had a halogen, a precursor or a large ligand, or was on Mo or a compound.", "That check is of clean faces. Among spectators only two values were checked, water's binding among O on Ru and CO's barrier to burning among O on Rh (with 0.44 of a layer, against the measured 0.5), and the mean absolute error was 0.18 eV (20% of the mean size) in rev-vdW-DF2, 0.33 (37%) in r²SCAN+rVV10, 0.18 (21%) in optB88-vdW and 0.27 (30%) in RPBE. These are too few for a pass.", "A lower arrangement may exist. A fragment that is no step's reactant has seldom had such a start.", "Of 161 random states and tops on covered faces, a search twice as long from another seed found one lower by over 0.1 eV for 29 (18%), by 1.12 eV at most, and only a higher one for 25. It found one for 1 of the 2 that had none.", "In 14 random cases with no spin in the narrower cells, VASP's r²SCAN+rVV10 gave the saddles' heights over their two ends within 0.008 eV of this program's on average (1.0% of their mean size), and 0.04 eV at worst."], "search": "The learned potential PET-MAD relaxed 68 starts, and then 32 changes to the lowest. Some were set aside, as it bonded to a spectator (14 starts). Another learned potential relaxed the lowest again. DFT relaxed 5 of the proposed structures.", "reaction": "NH3(g) → NH2* + 0.5 H2(g)", "its_energy_eV": {"covered": {"rev-vdW-DF2": -1.1, "r²SCAN+rVV10": -1.24, "optB88-vdW": -1.12, "RPBE": -0.53, "range": "0.71 eV, 71% of their mean size (0.14 eV without RPBE)", "signs": "agree"}, "clean": {"rev-vdW-DF2": -1.72, "r²SCAN+rVV10": -1.87, "optB88-vdW": -1.75, "RPBE": -1.31}}, "rise_from_the_clean_face_eV": {"rev-vdW-DF2": 0.63, "r²SCAN+rVV10": 0.63, "optB88-vdW": 0.62, "RPBE": 0.79, "range": "0.17 eV, 25% of their mean size (0.01 eV without RPBE)", "signs": "agree"}, "in_rev-vdW-DF2": {"bonded": "N to 2 Mo", "bonded_on_the_clean_face": "N to 2 Mo", "bonds_to_the_slab_Å": {"N1–Mo(s)": [2.11, 2.12]}, "own_bonds_Å": {"N1–H2": 1.03, "N1–H3": 1.02}, "bader_charge_e": -0.46, "bader_charges_e": {"N1": -1.19, "H2": 0.36, "H3": 0.36}, "work_function_eV": {"the_layer_alone": 4.52, "with_it": 4.42}, "wavenumbers_cm-1": "159 424 500 578 689 747 1483 3333 3415", "to_the_nearest_spectators_Å": ["N1–I(l) 3.34", "N1–I(l) 3.40", "N1–I(l) 3.41"], "structure_Å": "N1 0.00 0.00 1.70; H2 0.53 0.63 2.32; H3 -0.58 -0.61 2.29; Mo(s) 0.99 -0.94 0.09; Mo(s) -1.01 0.92 0.07; I(l) -2.78 1.70 2.43; I(l) 2.00 -2.64 2.46; I(l) 3.30 0.71 1.24"}, "run_times": ["a search for a fragment's layers with the learned potential PET-MAD (78 atoms): 1,413 s on 16 vCPUs (AMD EPYC).", "anneals by molecular dynamics, and relaxations with a learned potential, and not DFT (73 atoms): 92 s on one shared H100.", "relaxations with a learned potential, and not DFT, 2 runs (73 to 76 atoms): 1 s each on one shared H100.", "rev-vdW-DF2 relaxation of a slab in our DFT code, 9 runs (73 to 76 atoms): 94 to 279 s each on 16 vCPUs (AMD EPYC, Intel Xeon).", "rev-vdW-DF2 single point on a slab in our DFT code, with a search for lower electronic states, 3 runs (73 to 76 atoms): 36 to 488 s each on 16 vCPUs (AMD EPYC, Intel Xeon).", "a search for a fragment's poses with the learned potential PET-MAD (69 atoms): 84 s on 16 vCPUs (AMD EPYC).", "a search for a fragment's poses among spectators with the learned potential PET-MAD (76 atoms): 177 s on 16 vCPUs (AMD EPYC).", "r²SCAN+rVV10 single point on a slab in our DFT code, with a search for lower electronic states, 2 runs (73 to 76 atoms): 150 to 234 s each on 16 vCPUs (AMD EPYC).", "optB88-vdW single point on a slab in our DFT code, with a search for lower electronic states, 2 runs (73 to 76 atoms): 56 to 87 s each on 16 vCPUs (AMD EPYC).", "RPBE single point on a slab in our DFT code, with a search for lower electronic states, 2 runs (73 to 76 atoms): 44 to 60 s each on 16 vCPUs (AMD EPYC).", "rev-vdW-DF2 force constants of an adsorbate by finite differences in our DFT code (76 atoms): 293 s on 16 vCPUs (AMD EPYC)."]}